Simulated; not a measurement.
{"formula": "BiPS4", "space_group": "Ibca", "property": "point defect", "of": {"defect": "S on Bi's site", "site": ["Bi", "8e", 0, 0.25, 0.1059]}, "method": {"name": "r²SCAN+rVV10 supercell at one k-point, searched from several starting structures in PBEsol, corrected for its size, and set against HSE06's band edges", "program": "VASP 6.6.1, with our DFT code for the band edges and the permittivity, and pydefect 0.10.1 for the correction", "known_error": "This sort of defect wasn't checked systematically, but donors' levels deeper than 0.1 eV were 0.4 eV from measured ones on average, and anion vacancies' 0.6 eV; formation energies were 0.5 eV off for Schottky and Frenkel pairs, nearly all in halides, and a like calculation of neutral oxygen vacancies was 0.8 eV off."}, "notes": ["Only the nearest neighbours are listed, so longer bonds may be left out.", "The remaining notes are on the crystal's structure and ground state.", "Without spin–orbit coupling, the gap in r²SCAN+rVV10 of a compound of Pb, Bi or Po can be far wider than the real one, as it is in PbTe and Bi₂Te₃.", "With spin–orbit coupling a gap in r²SCAN+rVV10 is usually too narrow, so it needn't be nearer the real one than the gap without."], "caution": "Some of these results are doubtful; see the notes after them.", "structure": {"cell": {"a": 11.058, "b": 10.6, "c": 19.535}, "sites": [["Bi", "8e", 0, 0.25, 0.1059], ["Bi", "8e", 0, 0.25, 0.3624], ["P", "8c", 0.0366, 0, 0.25], ["P", "8d", 0.25, 0.2814, 0], ["S", "16f", 0.0707, 0.0046, 0.6646], ["S", "16f", 0.0958, 0.1108, 0.4964], ["S", "16f", 0.1409, 0.1584, 0.2578], ["S", "16f", 0.2404, 0.1738, 0.0864]], "relaxed_in": "r²SCAN+rVV10", "starting_structure": "a measured one from the Crystallography Open Database"}, "values": {"host_band_gap_eV": 2.29, "stable_charges": [1, -1], "further_charges_may_be_stable": true, "transition_levels": [{"charges": "+1/-1", "above_valence_band_eV": 0.66, "below_conduction_band_eV": 1.62}], "formation_energy_with_fermi_level_at_valence_band_top_eV": {"+1": 0.53, "-1": 1.86}, "formation_energy_with_fermi_level_in_mid_gap_eV": 0.72, "growth_for_these_energies": {"favours_the_defect": "most", "chemical_potentials_from_elements_at_0_K_eV": {"S": 0.0, "Bi": -1.53}, "in_equilibrium_with": ["elemental S", "solid P₂S₇ from the Materials Project"]}, "opposite_growth": {"chemical_potentials_from_elements_at_0_K_eV": {"S": -0.35, "Bi": -0.61}, "in_equilibrium_with": ["solid Bi₂S₃ from the Materials Project", "solid Bi₄(P₂S₆)₃ (structure by analogy)"], "adds_to_formation_energy_eV": 1.27}}, "ground_state": {"method": "r²SCAN+rVV10", "program": "our DFT code", "energy_above_hull_meV_per_atom": 0, "magnetic_order": "none"}, "notes_on_the_results": {"notes": ["Charges from +1 to −1 were calculated, in a supercell of 48 atoms whose images lie 10.6 Å apart. There, at one mean-value k-point, away from Γ, VASP relaxed twelve defect structures with PBEsol, and then, with r²SCAN+rVV10, the best at each charge that the defect held. A relaxation stops, often at its first step in the second functional, once it is predicted to gain under 4 meV more in the first or 8 meV in the second, and that gain is counted. One that runs out of steps may have up to 50 meV left. The size correction (after Kumagai and Oba) uses a static permittivity taken as 25 to 96 by axis. In our DFT code's perturbation theory with r²SCAN a polar vibration is too near zero in frequency to fix the permittivity, and that vibration is taken as real and very soft. Of two sites it is on the one that is lowest at a charge of +1, by 0.15 eV in PBEsol. Its other charges were started only there, and on another site its levels may differ.", "Aligned by the mean electrostatic potential, HSE06's valence-band top lies 0.38 eV below r²SCAN+rVV10's, and its conduction-band bottom 0.13 eV above r²SCAN+rVV10's, whose gap is 1.78 eV with the supercell's settings. These values leave out spin–orbit coupling, which narrows the ground state's gap by 0.38 eV. Unless it is said below, a deep level stays put while those edges move, so its depth changes by that edge's shift.", "The level (+1/−1) takes more than one electron at once, but there the charge 0 lies 0.08 eV higher with its hole self-trapped (and its self-interaction taken out), so near that a negative U isn't shown.", "At a charge of +1, it has 5 S at 2.09 to 2.93 Å, where Bi had 6 S at 2.80 to 2.95 Å (of which 1 S is now 3.43 Å away), and lies 0.8 Å off the site. At a charge of −1, it has 2 S at 2.02 to 2.08 Å, where Bi had 6 S at 2.80 to 2.95 Å (of which 4 S are now 3.24 to 3.61 Å away), and lies 0.8 Å off the site, and 2 S atoms have moved 0.8 to 0.9 Å off their sites.", "The following capture's numbers are only for information, and aren't settled, since one of its two states is never stable. At a charge of 0 the defect can capture an electron from the conduction-band bottom, which frees 1.70 eV. The atoms then move, by 5.7 amu^½ Å in mass-weighted distance, and give 0.67 eV to phonons, so the emission peaks at 1.04 eV. Of that relaxation, 0.21 eV is the correction for the cell's size, mostly for the ions' polarisation beyond it. The motion and its forces are only those within the cell. By the forces that set off that motion, the phonons' mean energy is 31 meV, and so the Huang–Rhys factor is 22. That makes the band 0.34 eV wide at half its height in the cold, and 0.46 eV at 300 K. The two states' parabolas cross 0.40 eV up, which is the classical barrier to capture without light. Any error in HSE06's gap passes into these energies. This capture is at the level (0/−1), 0.58 eV above the valence-band top and 1.70 eV below the conduction-band bottom. That isn't among the levels above, since the state at a charge of 0 misses being stable by 0.08 eV where it comes nearest. In that state the hole traps itself. It is shared by two S, which close from 3.36 to 2.88 Å and hold 30% and 28% of its orbital.", "At a charge of +1 at least one starting structure didn't settle, or rearranged the whole cell, and is left out.", "With the Fermi level at the valence-band top, the formation energy is 1.28 eV at a charge of 0. By these runs that charge is never stable.", "With the Fermi level less than 0.43 eV below the conduction-band bottom its energy is below zero, so it would form until it had pushed the Fermi level back.", "The remaining notes are on the crystal's structure and ground state.", "An estimate puts this formula's other structure higher. It rests on a stored DFT result in our DFT code's r²SCAN+D4, shifted by a fit to the scale of our DFT code's r²SCAN+rVV10. Only the shift depends on a structure that a learned potential relaxed.", "The ground state's band edges weren't searched for again with spin–orbit coupling, so its gap with that may be too wide."]}, "run_times": {"this_property": ["Our DFT code, r²SCAN single point (48 atoms, 12 k-points): 49 s on 4 vCPUs (AMD EPYC).", "Our DFT code, r²SCAN single point (48 atoms, 32 k-points): 18 s on 16 vCPUs (AMD EPYC).", "Our DFT code, r²SCAN single point with band energies, 4 runs (48 atoms): from 14 s (12 k-points, bands at 4 k-points) to 41 s (12 k-points, bands at 37 k-points) on 16 vCPUs (AMD EPYC), summing to 89 s.", "Our DFT code, HSE06 single point with band energies (48 atoms, 9 k-points, bands at 2 k-points): 4.8 min on 32 vCPUs (AMD EPYC).", "Our DFT code, r²SCAN DFPT Γ-point phonons, permittivity and Born charges with their ground state (48 atoms, 16 k-points, further k-points of its own for the field's response): 6.0 min on 16 vCPUs (AMD EPYC).", "Our DFT code, r²SCAN DFPT Γ-point phonons with their ground state (48 atoms, 72 k-points): 21 min on 16 vCPUs (AMD EPYC).", "pydefect, finite-size charge corrections, 18 runs: 2 to 4 s each on 4 vCPUs (AMD EPYC), summing to 43 s.", "Its runs, timed or not, include those on the perfect crystal, and any on an element, but not those behind its hull of competing phases."]}}